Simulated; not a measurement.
{"formula": "LaRu2Ga3", "space_group": "P6/mmm", "property": "plasma frequency and Fermi velocity", "method": {"name": "r²SCAN", "program": "The DFT code and BoltzTraP2 26.3.1", "known_error": "In our tests on 28 metals, its plasma frequencies missed the measured ones by 13% in the median and were mostly too high, most of all in the magnets Fe and FeSn, at 1.7 and 2.6 times the measured."}, "notes": ["BoltzTraP2 interpolated the bands from 1872 irreducible k-points. The sums over the Fermi surface are at 300 K, without spin–orbit coupling. The plasma frequency is Drude's, unscreened. All electrons are taken to have one mean free path λ, which isn't calculated. Correlations that make electrons heavier are left out.", "These are the figures of the magnetic order that is given, and can change much with that order."], "caution": "The crystal's structure or ground state is in some doubt; see the notes after the results.", "structure": {"cell": {"a": 5.519, "c": 4.066}, "sites": [["La", "1a", 0, 0, 0], ["Ru", "2c", "1/3", "2/3", 0], ["Ga", "3g", 0.5, 0, 0.5]], "relaxed_in": "r²SCAN", "starting_structure": "a calculated one from the Alexandria database"}, "values": {"plasma_frequency_eV": 3.25, "rms_fermi_velocity_1e5_m_per_s": 2.92, "resistivity_times_mean_free_path_1e-16_ohm_m2": 16.0, "lowest_plasma_frequency_eV": 2.36, "highest_plasma_frequency_eV": 4.53, "resistivity_times_mean_free_path_along_best_axis_1e-16_ohm_m2": 8.66, "resistivity_times_mean_free_path_along_worst_axis_1e-16_ohm_m2": 27.7}, "ground_state": {"method": "r²SCAN", "program": "dft", "energy_above_hull_meV_per_atom": 81, "magnetic_order": "antiferromagnetic", "kind_of_order_is_decided_in_this_method": false}, "notes_on_the_results": {"notes": ["The plasma frequency is 2.36 eV in the ab plane and 4.53 along c, with a root mean square of 3.25. On their own k-mesh, these sums have 0.85 states per eV and atom at the Fermi level.", "The resistivity times λ is 27.7 × 10⁻¹⁶ Ω m² in the ab plane and 8.66 along c, with a harmonic mean of 16.0.", "The remaining notes are on the crystal's structure and ground state.", "The crystal lies 81 meV per atom above another structure of this formula, one from Alexandria in space group Cmcm.", "The magnetic order is undecided, since the lowest states are too close to rank with confidence. DFT often gives a metal weak moments that the real one lacks, so this one's may not be real."]}, "run_times": {"this_property": ["r²SCAN single point with band energies, 16 runs (24 atoms, 243 k-points, spin-polarised): from 52 s (bands at 24 k-points) to 5.8 min (bands at 320 k-points) on 16 vCPUs, summing to 47 min.", "BoltzTraP2, band interpolation and Boltzmann transport, 6 runs (24 atoms): from 7 s (28 bands, 24 irreducible k-points) to 60 s (30 bands, 1,872 irreducible k-points) on 4 vCPUs (AMD EPYC), summing to 1.9 min.", "Together these used 13 vCPU-hours."]}}